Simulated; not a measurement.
{"formula": "La2Ni9Al", "space_group": "Cmmm", "property": "orbital make-up of the electronic states", "method": {"name": "r²SCAN, with Löwdin's projections of the states", "program": "our DFT code", "known_error": "In our tests on 61 crystals, our DFT code and VASP agreed within 0.05 eV on a centre and 1 point on a share nine times in ten, but another choice of orbitals often changes a share by 10 to 60% of itself, and typically moves a centre by 0.1 eV, or by 0.3 for an early metal's d and 0.7 for a metal's p."}, "notes": ["Our DFT code projects the states on free atoms' orbitals, made orthogonal by Löwdin's method, and our own script averages over energy, so counts and shares are approximate.", "A shell's centre is the mean energy of the middle 80% of its filled states, over all its element's atoms, and its marks are the means around their 10% and 90% points. Its count includes its share of the bonds, so a formally empty shell has one too.", "Energies are from the Fermi level, and states are counted down to −12 eV, or −17 for La 5d and Al 3p. A shell may have gaps between its marks, so its centre is a mean and needn't be a level. Weight in a distant band can pull a mark far out, and the centre too.", "Densities of states are of both spins, and are converged to about 5%, except beside narrow peaks and in dips. Those at the Fermi level are averaged over about 0.1 eV, so beside a steep edge they take in its tail.", "The rest of the states lies in shells that aren't named, such as most elements' outer s, or in no orbital, as between the atoms. Most metals' empty p shells aren't projected on, so their neighbours' counts and shares take in part of that weight.", "The d shell of La is wide enough to take in part of the neighbours' states, so its weight in the filled states and at the Fermi level can be too high.", "The f shell of La is empty in the free atom, so its count is mixed in from other states, and its weight in the filled states and at the Fermi level depends much on the projection."], "caution": "The crystal's structure or ground state is in some doubt; see the notes after the results.", "structure": {"cell": {"a": 5.027, "b": 8.545, "c": 7.983}, "sites": [["La", "4k", 0, 0, 0.2355], ["Ni", "2b", 0.5, 0, 0], ["Ni", "4e", 0.25, 0.25, 0], ["Ni", "4f", 0.25, 0.25, 0.5], ["Ni", "8n", 0, 0.331, 0.2495], ["Al", "2c", 0.5, 0, 0.5]], "relaxed_in": "r²SCAN", "starting_structure": "a calculated one from the Materials Project"}, "values": {"filled_shells": {"La 5d": {"electrons_per_atom": 2.5, "centre_eV": -2.82, "lower_mark_eV": -5.2, "upper_mark_eV": -0.8}, "La 4f": {"electrons_per_atom": 0.3, "centre_eV": -1.81, "lower_mark_eV": -3.5, "upper_mark_eV": -0.5}, "Ni 3d": {"electrons_per_atom": 8.9, "centre_eV": -1.79, "lower_mark_eV": -3.3, "upper_mark_eV": -0.6}, "Al 3p": {"electrons_per_atom": 2.4, "centre_eV": -3.36, "lower_mark_eV": -6.9, "upper_mark_eV": -0.9}}, "states_at_the_fermi_level_per_eV_per_atom": 0.7, "mean_states_per_eV_per_atom_in_ranges_from_the_fermi_level": {"−1.5 to 0 eV": 2.04, "−0.3 to 0 eV": 0.84, "0 to 0.3 eV": 0.64, "0 to 1.5 eV": 0.58}, "shares_at_the_fermi_level_percent": {"Ni 3d": 76, "La 5d": 8, "Al 3p": 4, "La 4f": 1, "the rest": 12}, "states_at_the_fermi_level_per_eV_per_atom_of_its_element": {"La 5d": 0.33, "La 4f": 0.046, "Ni 3d": 0.7, "Al 3p": 0.33}}, "ground_state": {"method": "r²SCAN", "program": "our DFT code", "energy_above_hull_meV_per_atom": 4, "magnetic_order": "ferromagnetic"}, "notes_on_the_results": {"notes": ["Within 1.5 eV of the Fermi level the density of states, per eV and atom and averaged over about 0.1 eV, is highest (3.31) at −0.85 eV. Within 1.5 eV of the Fermi level it is lowest (0.39) at +0.50 eV.", "The remaining notes are on the crystal's structure and ground state.", "DFT often gives a metal weak moments that the real one lacks, so this one's may not be real."]}, "run_times": {"this_property": ["Our DFT code, r²SCAN single point with density of states (12 atoms, 320 k-points, 2,025-point k-mesh for the density of states, spin-polarised): 86 s on 16 vCPUs (AMD EPYC)."]}}